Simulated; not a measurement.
{"material": "amorphous In₅₉Sn₄₁ oxide", "nominal_atomic_percent": {"In": 21.81, "O": 63.03, "Sn": 15.16}, "how_its_cells_were_made": "The learned potential PET-MAD-S 1.6 cooled 6 melts of about 100 atoms (starting temperature 3400 to 4000 K) at 79 to 250 K/ps, with its pressure corrected to DFT's, to 45% of their starting temperature, and then to 300 K in a few ps. VASP, in r²SCAN+rVV10 without spin, then relaxed each glass's atoms and volume at 0 K. Springs kept the hot anions from pairing. So fast a quench leaves more disorder than a real glass has, and the composition may really crystallise or unmix.", "cell": "Number 4 of 6. One cell's values scatter about the glass's.", "atoms_in_the_cell": {"In": 22, "O": 63, "Sn": 15}, "structure": {"method": "A learned potential's quench, last relaxed in r²SCAN+rVV10 by our DFT code.", "cubic_cell_side_angstrom": 10.931, "positions_angstrom": {"In": [[3.61, 10.69, 10.3], [5.61, 10.92, 7.46], [5.59, 1.31, 4.55], [0.55, 1.1, 5.88], [10.72, 4.42, 6.01], [4.79, 8.75, 4.25], [0.65, 4.63, 9.21], [7.88, 10.05, 4.68], [2.87, 5.63, 3.05], [2.9, 6.02, 6.63], [8.33, 10.1, 9.08], [10.36, 7.5, 7.24], [2.42, 0.33, 2.81], [1.51, 8.27, 1.85], [7.75, 6.68, 5.24], [2.23, 3.07, 0.48], [9.81, 1.87, 3.51], [2.0, 8.02, 9.32], [3.17, 2.32, 7.79], [8.46, 1.95, 7.03], [7.23, 6.21, 1.27], [5.52, 7.58, 7.66]], "O": [[7.21, 3.67, 7.17], [8.45, 5.95, 10.29], [6.73, 9.21, 8.02], [10.17, 0.71, 7.53], [1.57, 10.19, 5.08], [3.61, 1.55, 3.98], [8.62, 10.06, 2.61], [6.49, 8.14, 1.91], [5.16, 9.74, 0.34], [9.79, 2.64, 5.53], [0.37, 6.67, 9.64], [0.06, 3.78, 0.13], [4.66, 1.14, 9.1], [3.62, 7.85, 5.89], [9.58, 5.71, 4.77], [5.83, 6.07, 6.12], [5.83, 3.45, 4.41], [6.0, 10.49, 3.35], [8.57, 6.4, 7.22], [1.67, 2.91, 6.23], [9.46, 8.51, 5.53], [2.56, 4.75, 10.21], [7.18, 5.77, 3.39], [7.3, 0.95, 8.6], [9.94, 0.33, 10.13], [0.99, 1.75, 3.77], [8.05, 3.21, 9.83], [0.52, 10.22, 2.51], [9.57, 3.94, 2.64], [9.84, 0.1, 4.75], [2.87, 8.07, 0.26], [9.63, 8.54, 8.89], [1.27, 8.51, 7.4], [9.34, 6.74, 1.65], [3.65, 6.8, 8.56], [1.68, 10.12, 9.85], [6.67, 8.44, 5.12], [2.7, 1.07, 0.84], [7.71, 1.91, 3.51], [5.21, 6.25, 0.37], [9.89, 4.06, 8.04], [1.59, 2.37, 9.27], [7.13, 0.61, 5.95], [10.92, 8.78, 0.52], [9.85, 1.52, 1.47], [4.85, 2.12, 6.52], [6.97, 1.01, 0.64], [3.3, 9.35, 2.65], [0.59, 7.63, 3.7], [4.96, 3.42, 10.44], [1.05, 4.75, 4.19], [6.18, 5.8, 8.78], [3.55, 4.73, 5.05], [4.29, 7.03, 2.99], [2.89, 3.69, 2.38], [1.27, 6.12, 1.78], [3.97, 9.48, 8.31], [2.03, 0.48, 7.4], [0.93, 5.75, 7.17], [3.95, 4.33, 7.74], [8.28, 9.36, 0.14], [4.46, 10.39, 5.7], [7.34, 4.01, 1.27]], "Sn": [[10.57, 5.79, 3.0], [6.33, 2.07, 10.06], [4.46, 5.21, 9.68], [10.85, 9.35, 4.33], [7.42, 3.83, 3.27], [6.85, 10.13, 1.51], [9.16, 3.24, 0.63], [0.61, 0.6, 9.0], [2.8, 9.61, 6.63], [4.59, 7.98, 1.21], [9.72, 7.46, 10.63], [9.92, 10.45, 1.06], [8.04, 4.97, 8.54], [2.41, 3.12, 4.31], [5.4, 4.11, 6.25]]}}, "density": {"method": "The volume that VASP's r²SCAN+rVV10 gave after the learned potential's quench.", "known_error": "It was 4% from the measured density (root mean square) in 45 oxide glasses and dense films.", "g_per_cm3": 6.76}, "thermal_conductivity": {"method": "Calculated by the harmonic theory of Allen and Feldman, in r²SCAN+rVV10 without spin, by our plane-wave PAW DFT code. That relaxed the cell's atoms again at its volume, to 0.003 eV/Å, and found its force constants by perturbation theory, at 500 eV and Γ. They were interpolated to 4×4×4 wavevectors, with the long-ranged forces of the Born charges. A mode's diffusivity sums its couplings to the others by the heat flux, and we gave that sum's delta function a Gaussian's standard deviation of 1 meV, which is four spacings of the lower half of the modes. The modes have Bose–Einstein statistics, and the structure is frozen at every temperature. Anharmonicity, the long free paths of sound waves, any electrons' heat and a film's interfaces are left out.", "known_error": "It usually reads low, and it failed its check on films. For about 55 bulk oxide glasses at room temperature, it gave a median 0.8 of the measured value, and 0.65 to 1.1 for eight in ten. About a quarter of those were measured as diffusivities, which we multiplied by our own heat capacities. For 19 oxide and nitride films the median was 0.8 too, but that range was 0.5 to 1.6, and it predicted the changes between one laboratory's films no better than assuming none. In–Zn and In–Ga–Zn oxides read 0.45 to 0.75, and no oxide of Hf or Zr could be checked. Other temperatures are nearly unchecked, and the cold values can be much lower still, as Si₃N₄'s was at 100 K.", "at_300_k_w_per_m_k": 0.811, "along_x_y_and_z_at_300_k_w_per_m_k": [0.828, 0.829, 0.778], "by_temperature_w_per_m_k": {"100 K": 0.451, "150 K": 0.594, "200 K": 0.693, "250 K": 0.763, "300 K": 0.811, "400 K": 0.87, "500 K": 0.903, "600 K": 0.922}}, "dielectric_response": {"method": "Perturbation theory in r²SCAN+rVV10 by our DFT code, on a shifted 2×2×2 mesh, with the ions' part from the harmonic modes at Γ. One soft mode can dominate that part in a cell.", "known_error": "These weren't themselves checked against measurements. In 356 oxide cells both constants were a median 2% above those of a method in VASP, whose static constant erred by about 25% against measured oxides. That one was 1.6 to 1.8 times too high for five of nine films with much La or Zr, and only 0.4 to 0.6 of the four highest measured constants, those of Nb₂O₅, SrTa₂O₆, LaLuO₃ and a bismuth borate.", "electronic_dielectric_constant": 4.37, "static_dielectric_constant": 15.9, "mean_born_charges_e": {"In": 3.36, "O": -2.12, "Sn": 4.0}}, "notes_on_the_results": {"remarks": ["3 of the 6 melts showed Bragg peaks at first, and ended amorphous only when cooled again, faster."]}, "run_times": ["r²SCAN+rVV10 relaxation, perturbation theory with a field and Allen–Feldman sums in our DFT code (100 atoms): 610 s on 16 vCPUs (AMD EPYC)."]}